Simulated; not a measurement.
{"material": "amorphous In₆₃Ge₂₈Sn₉ oxide", "family": "amorphous oxide semiconductors", "design": {"base": "In", "second": "Sn", "second_percent": 9, "third": "Ge", "third_percent": 28, "fourth": null, "fourth_percent": 0}, "nominal_atomic_percent": {"Ge": 10.43, "In": 23.46, "O": 62.76, "Sn": 3.35}, "method": "One cell of this glass, which learned potentials quenched from the melt and DFT then relaxed. One cell's values scatter about the glass's. Springs kept the hot anions from pairing. So fast a quench leaves more disorder than a real glass has, and the composition may really crystallise or unmix. VASP then calculated the cells in r²SCAN+rVV10 at one k-point, without spin. A cell counts as relaxed if no force is over 0.15 eV/Å. A learned potential proposes how the ions follow a strain or a field, and directions in which it slides are pinned. That can leave one cell's modulus a fifth too high. The moduli are Voigt's averages, an upper bound. Neighbours are counted within 1.32 times the cation's usual distance to its three nearest anions, and their means are over the cations. The mean bond length averages each kind of bond's median. The formation energy is from the elements' crystals and molecules, whose runs had their own cutoff and k-meshes, with no correction. The electrons' responses are plain r²SCAN's. The spectrum is of independent electrons on a finer mesh, with the empty bands raised by HSE06's shift. Tauc's line is fitted where α is 30,000 to 200,000 per cm, and no gap is given where it ends well below the cells' lowest transitions. The index is at 633 nm, from ε∞ in a finite field, with that spectrum's dispersion.", "check_against_measurements": {"summary": "Against measurements on dense films and bulk glasses of oxides and oxynitrides, this method's mean error, and its root-mean-square error in a change, were: density 1% low and 5% (45 cases); Young's modulus 18% low and 21% (29 cases); index 1% high and 3% (34 cases); dielectric constant κ 3% low and 37% (76 cases); Tauc gap 13% low and 23% (31 cases, and 1 with no value). Over amorphous materials of all sorts, they were 1% high and 2% for 50 bond lengths, and 1% high and 13% for 53 coordination numbers. No formation energy or thermal conductivity was compared.", "properties": {"density": {"bar": "met", "least_change_taken_as_resolved": "12%"}, "Young's modulus": {"bar": "missed, with an error in a change of 21% (23% among films), against a bar of 11% and 64% for predicting no change", "least_change_taken_as_resolved": "26%"}, "refractive index": {"bar": "missed, with an error in a change of 4.1% among films, against a bar of 3.5% and 19% for predicting no change", "least_change_taken_as_resolved": "7%"}, "dielectric constant κ": {"bar": "missed, with an error in a change of 37% (45% among films), against a bar of 15% and 90% for predicting no change", "least_change_taken_as_resolved": "57%"}, "mean bond length": {"bar": "missed, with an error in a change of 2.7% among films, against a bar of 2% and 22% for predicting no change", "least_change_taken_as_resolved": "4%"}, "mean coordination number": {"bar": "missed, with an error in a change of 13% (15% among films), against a bar of 10% and 69% for predicting no change", "least_change_taken_as_resolved": "17%"}}}, "atoms_in_the_cell": {"Ge": 11, "In": 24, "O": 64, "Sn": 3}, "density_g_per_cm3": 6.351, "youngs_modulus_gpa": 99.478, "mean_coordination": 5.395, "mean_bond_length_angstrom": 2.051, "formation_energy_ev_per_atom": -1.786, "bulk_modulus_gpa": 106.31, "shear_modulus_gpa": 37.007, "failures": [], "structure_from_the_learned_potential": {"cubic_cell_side_angstrom": 10.914, "positions_angstrom": {"Ge": [[0.871, 8.471, 0.933], [10.158, 1.933, 8.238], [7.843, 7.686, 4.171], [3.569, 6.589, 8.292], [9.636, 10.423, 2.63], [5.427, 2.953, 8.387], [6.259, 5.432, 2.149], [2.193, 3.677, 2.78], [3.552, 4.176, 5.868], [9.243, 6.515, 8.949], [9.855, 2.787, 1.932]], "In": [[3.032, 6.673, 3.549], [9.397, 4.65, 4.209], [0.542, 1.86, 4.887], [1.997, 8.739, 6.231], [4.958, 2.638, 2.879], [8.343, 7.832, 1.211], [4.265, 1.012, 0.002], [7.453, 0.892, 0.847], [7.483, 2.262, 4.9], [0.234, 5.166, 0.512], [5.924, 8.564, 6.246], [0.583, 5.257, 6.783], [4.499, 8.295, 0.854], [10.912, 7.839, 4.317], [6.005, 10.339, 3.524], [6.668, 5.344, 6.611], [7.737, 3.728, 10.196], [7.112, 0.41, 8.248], [2.185, 3.273, 8.8], [2.565, 10.001, 9.11], [3.948, 4.941, 0.173], [6.419, 7.786, 9.185], [0.959, 1.222, 0.352], [3.907, 0.82, 6.012]], "O": [[4.637, 6.297, 2.063], [7.726, 10.63, 10.159], [3.866, 5.744, 5.167], [2.254, 8.57, 4.115], [6.249, 4.14, 3.331], [10.534, 1.165, 6.68], [9.408, 9.619, 0.94], [8.231, 2.774, 1.042], [5.532, 1.048, 1.656], [7.883, 9.066, 5.39], [3.312, 3.361, 4.143], [9.986, 4.57, 2.207], [0.004, 3.045, 0.413], [6.52, 6.865, 5.135], [10.876, 9.045, 6.019], [1.972, 4.853, 10.337], [6.039, 1.937, 9.919], [10.146, 0.969, 1.624], [7.764, 6.615, 8.0], [2.561, 10.524, 7.149], [0.204, 3.417, 8.242], [10.236, 0.088, 4.244], [10.706, 0.75, 9.495], [0.234, 3.962, 5.248], [7.797, 0.717, 6.197], [3.444, 3.299, 1.517], [8.903, 7.968, 9.921], [2.335, 0.628, 4.517], [2.598, 0.584, 1.412], [0.669, 9.656, 2.284], [7.784, 6.233, 2.496], [0.892, 2.539, 2.877], [5.136, 3.832, 6.588], [6.81, 8.487, 2.943], [6.669, 4.198, 8.503], [10.65, 7.155, 1.04], [8.982, 10.029, 7.963], [5.592, 1.419, 4.443], [1.314, 6.692, 5.414], [2.695, 2.754, 6.603], [4.124, 3.635, 9.346], [0.792, 9.405, 10.309], [5.274, 1.386, 7.555], [9.225, 5.248, 10.182], [4.754, 9.889, 5.242], [9.228, 6.63, 4.765], [6.442, 7.823, 0.278], [8.027, 4.069, 5.705], [4.179, 9.874, 10.356], [9.195, 2.577, 3.668], [2.461, 7.861, 1.308], [9.363, 8.622, 3.203], [6.097, 4.702, 0.536], [2.685, 5.204, 7.548], [4.322, 9.572, 2.5], [6.075, 9.457, 8.071], [8.507, 2.194, 8.689], [7.905, 0.141, 2.765], [4.222, 6.71, 9.938], [2.505, 1.31, 9.723], [5.145, 6.856, 7.509], [10.739, 6.552, 8.133], [1.785, 5.338, 2.506], [2.569, 8.007, 8.109]], "Sn": [[9.378, 10.369, 6.033], [9.615, 9.916, 9.827], [2.53, 10.268, 2.996]]}}, "structure_relaxed_by_dft": {"cubic_cell_side_angstrom": 10.886, "positions_angstrom": {"Ge": [[0.87, 8.45, 0.921], [10.122, 1.94, 8.218], [7.825, 7.659, 4.144], [3.551, 6.57, 8.273], [9.629, 10.394, 2.629], [5.414, 2.955, 8.365], [6.248, 5.404, 2.174], [2.177, 3.669, 2.767], [3.531, 4.171, 5.863], [9.226, 6.509, 8.909], [9.833, 2.792, 1.927]], "In": [[3.029, 6.657, 3.549], [9.371, 4.641, 4.201], [0.56, 1.857, 4.884], [2.009, 8.751, 6.2], [4.934, 2.611, 2.879], [8.337, 7.792, 1.201], [4.269, 1.012, 0.001], [7.454, 0.883, 0.867], [7.459, 2.257, 4.885], [0.229, 5.161, 0.499], [5.896, 8.527, 6.216], [0.57, 5.238, 6.76], [4.509, 8.271, 0.858], [10.884, 7.781, 4.322], [5.997, 10.307, 3.528], [6.645, 5.328, 6.578], [7.712, 3.721, 10.178], [7.082, 0.402, 8.222], [2.167, 3.262, 8.782], [2.552, 9.983, 9.086], [3.938, 4.93, 0.179], [6.397, 7.758, 9.154], [0.961, 1.225, 0.361], [3.9, 0.824, 6.002]], "O": [[4.629, 6.272, 2.081], [7.698, 10.613, 10.129], [3.901, 5.727, 5.146], [2.222, 8.55, 4.085], [6.24, 4.101, 3.353], [10.503, 1.166, 6.663], [9.357, 9.605, 0.937], [8.207, 2.779, 1.052], [5.528, 1.026, 1.67], [7.841, 9.064, 5.347], [3.292, 3.358, 4.136], [9.972, 4.578, 2.207], [0.008, 3.051, 0.395], [6.491, 6.84, 5.091], [10.846, 9.005, 6.011], [1.967, 4.865, 10.295], [6.025, 1.951, 9.913], [10.106, 0.972, 1.602], [7.759, 6.62, 7.939], [2.534, 10.532, 7.134], [0.188, 3.433, 8.209], [10.242, 0.086, 4.241], [10.678, 0.754, 9.476], [0.261, 3.954, 5.207], [7.775, 0.72, 6.184], [3.436, 3.284, 1.507], [8.885, 7.957, 9.888], [2.342, 0.634, 4.5], [2.612, 0.597, 1.41], [0.665, 9.672, 2.24], [7.78, 6.206, 2.522], [0.883, 2.516, 2.855], [5.12, 3.802, 6.575], [6.801, 8.472, 2.899], [6.65, 4.218, 8.487], [10.609, 7.14, 1.054], [8.966, 9.999, 7.94], [5.558, 1.404, 4.455], [1.344, 6.657, 5.403], [2.667, 2.733, 6.589], [4.106, 3.638, 9.321], [0.779, 9.362, 10.257], [5.245, 1.368, 7.558], [9.187, 5.255, 10.163], [4.697, 9.84, 5.231], [9.197, 6.608, 4.806], [6.438, 7.762, 0.275], [8.022, 4.052, 5.717], [4.172, 9.845, 10.334], [9.17, 2.571, 3.665], [2.462, 7.846, 1.294], [9.359, 8.583, 3.197], [6.083, 4.679, 0.557], [2.685, 5.178, 7.51], [4.317, 9.535, 2.504], [6.061, 9.427, 8.037], [8.468, 2.195, 8.675], [7.898, 0.152, 2.799], [4.204, 6.7, 9.922], [2.503, 1.307, 9.698], [5.132, 6.829, 7.489], [10.742, 6.544, 8.123], [1.788, 5.335, 2.475], [2.565, 7.997, 8.075]], "Sn": [[9.356, 10.339, 6.013], [9.584, 9.9, 9.804], [2.528, 10.247, 2.98]]}}, "run_times": ["melt and quench on the learned potential PET-MAD-S 1.6 (with VASP's single points, to correct its pressure), 6 runs (102 atoms): 2,565 to 5,495 s each on 16 vCPUs (AMD EPYC, Intel Xeon).", "r²SCAN+rVV10 relaxation in VASP, 6 runs (102 atoms): 659 to 3,818 s each on 16 vCPUs (AMD EPYC, Intel Xeon).", "r²SCAN response to a field in VASP, 4 runs (102 atoms): 1,476 to 3,149 s each on 16 vCPUs (AMD EPYC, Intel Xeon).", "r²SCAN+rVV10 force constants in VASP, 4 runs (102 atoms): 2,019 to 2,639 s each on 16 vCPUs (AMD EPYC).", "r²SCAN+rVV10 elastic constants in VASP, 6 runs (102 atoms): 2,145 to 4,290 s each on 16 vCPUs (AMD EPYC, Intel Xeon).", "HSE06 levels in VASP, 4 runs (102 atoms): 240 to 806 s each on 16 vCPUs (AMD EPYC, Intel Xeon).", "r²SCAN optical spectrum in VASP, 4 runs (102 atoms): 1,761 to 3,343 s each on 16 vCPUs (AMD EPYC, Intel Xeon)."]}